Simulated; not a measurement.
{"formula": "YCo3O6", "space_group": "C2/m", "property": "point defect", "of": {"defect": "Y on Co's site", "site": ["Co", "4h", 0, 0.1682, 0.5]}, "method": {"name": "r²SCAN supercell at one k-point, searched from several starting structures in PBEsol, corrected for its size, and set against HSE06's band edges", "program": "VASP 6.6.1, with our DFT code for the band edges and the permittivity, and pydefect 0.10.1 for the correction"}, "notes": ["The remaining notes are on the crystal's structure and ground state.", "The gap in r²SCAN is typically 20 to 30% too narrow, by our tests."], "caution": "Some of these results are doubtful; see the notes after them.", "structure": {"cell": {"a": 4.881, "b": 8.448, "c": 5.452, "beta": 107.28}, "sites": [["Y", "2a", 0, 0, 0], ["Co", "2d", 0, 0.5, 0.5], ["Co", "4h", 0, 0.1682, 0.5], ["O", "4i", 0.2277, 0, 0.6907], ["O", "8j", 0.2319, 0.3345, 0.6928]], "relaxed_in": "r²SCAN", "starting_structure": "a guess, made by putting other elements into another crystal's structure, and relaxing or resizing it with learned potentials"}, "values": {"host_band_gap_eV": 4.17, "stable_charges": [0, -1, -2, -3], "further_charges_may_be_stable": true, "transition_levels": [{"charges": "0/-1", "above_valence_band_eV": 3.36, "below_conduction_band_eV": 0.81}, {"charges": "-1/-2", "above_valence_band_eV": 3.58, "below_conduction_band_eV": 0.59}, {"charges": "-2/-3", "above_valence_band_eV": 4.04, "below_conduction_band_eV": 0.13}], "formation_energy_with_fermi_level_at_valence_band_top_eV": {"0": 2.84, "-1": 6.2, "-2": 9.79, "-3": 13.83}, "formation_energy_with_fermi_level_in_mid_gap_eV": 2.84, "growth_for_these_energies": {"chemical_potentials_from_elements_at_0_K_eV": {"Y": -8.58, "Co": -2.14}, "in_equilibrium_with": ["the phases into which the crystal would decompose, in its place", "solid Co₂O₃ (structure by analogy)", "solid YCoO₃ from the Materials Project", "solid Co₃O₄ from the Materials Project"]}, "unpaired_electrons": {"0": 0, "-1": 1, "-2": 2, "-3": null}, "capture_of_a_carrier": {"charge_before": -1, "captures": "hole", "zero_phonon_line_eV": 3.36, "relaxation_energy_eV": 0.65, "mean_phonon_energy_meV": 66, "huang_rhys_factor": 9.7, "classical_barrier_to_nonradiative_capture_eV": 2.85, "emission_peak_if_radiative_eV": 2.71, "emission_width_at_300_K_eV": 0.53}}, "ground_state": {"method": "r²SCAN", "program": "our DFT code", "energy_above_hull_meV_per_atom": 5, "magnetic_order": "none"}, "notes_on_the_results": {"notes": ["Charges from +2 to −4 were calculated, in a supercell of 80 atoms whose images lie 9.8 Å apart. There, at one mean-value k-point, away from Γ, VASP relaxed 26 defect structures with PBEsol, and then, with r²SCAN, the best at each charge that the defect held. A relaxation stops, often at its first step in the second functional, once it is predicted to gain under 4 meV more in the first or 8 meV in the second, and that gain is counted. One that runs out of steps may have up to 50 meV left. The size correction (after Kumagai and Oba) uses a static permittivity of 11.2 to 11.6 by axis. Of two sites it is on the one that is lowest at a charge of 0, by 0.05 eV in PBEsol. Its other charges were started only there, and on another site its levels may differ.", "Aligned by the mean electrostatic potential, HSE06's valence-band top lies 1.58 eV below r²SCAN's, and its conduction-band bottom 0.77 eV above r²SCAN's, whose gap is 1.82 eV with the supercell's settings. Unless it is said below, a deep level stays put while those edges move, so its depth changes by that edge's shift.", "At a charge of 0, it has 6 O at 2.12 to 2.21 Å, where Co had 6 O at 1.91 Å. At a charge of −1, with one unpaired electron and 79% of the atoms' spin on one Co, it has 6 O at 2.11 to 2.24 Å, where Co had 6 O at 1.91 Å. At a charge of −2, with two unpaired electrons and 81% of the atoms' spin on two Co, it has 6 O at 2.12 to 2.23 Å, where Co had 6 O at 1.91 Å. At a charge of −3, with one unpaired electron and 83% of the atoms' spin on three Co, it has 6 O at 2.11 to 2.24 Å, where Co had 6 O at 1.91 Å. At a charge of +1 the defect has the localised hole. 56% of its orbital is on one Co, with 15% in all on two O nearby. The Co's 6 bonds to O, of 1.90 to 1.93 Å, shorten by between 0.01 and 0.08 Å.", "By these energies the crystal can't form from O₂ at 1000 K and 1 bar (−1.10 eV for O), so, of the growths that its competing phases allow, the one that needs the least of that gas is taken, whether or not it is the best. These energies put the crystal 5 meV per atom above its competing phases of other formulas, which is within the functional's error, so it is taken as level with them, which narrows the chemical potentials' range or fixes them.", "At a charge of −1 the defect can capture a hole from the valence-band top, which frees 3.36 eV. The atoms then move, by 1.5 amu^½ Å in mass-weighted distance, and give 0.65 eV to phonons, so the emission peaks at 2.71 eV. Of that relaxation, 0.13 eV is the correction for the cell's size, mostly for the ions' polarisation beyond it. The motion and its forces are only those within the cell. By the forces that set off that motion, the phonons' mean energy is 66 meV, and so the Huang–Rhys factor is 9.7. That makes the band 0.49 eV wide at half its height in the cold, and 0.53 eV at 300 K. The two states' parabolas cross 2.9 eV up, which is the classical barrier to capture without light. Any error in HSE06's gap passes into these energies. Stiff modes rule the phonons' mean energy, so the Huang–Rhys factor is a lower bound. In our tests in GaN, this method's emission peaks were 0.15 to 0.9 eV too low.", "The spin isn't settled, since with three unpaired electrons the charge of −3 lies only about 0.01 eV higher than with one. That near the conduction-band bottom, and at so high a charge, (−2/−3) may not lie in the gap at all, given the error of the correction for the cell's size.", "At a charge of +1 no opposite charge draws the hole, and the perfect crystal may trap one about as deeply, as it did in about half of our other such cases. So that charge's energy and levels aren't settled. Whether a charge more positive than 0 is stable isn't known, since that turns on an energy that this method can't give.", "These numbers aren't settled, and are only for information. With the Fermi level at the valence-band top, the formation energy came out at 2.59 eV at a charge of +1. A localised carrier's energy is from an orbital of the distorted cell without it, and moves with its band edge from r²SCAN to HSE06. Counted from the valence-band top, the runs put the level (+1/0) at 0.26 eV.", "The level (−1/−2) lies inside r²SCAN's own conduction band, and would leave the gap if it moved with that edge to HSE06's. The level (−2/−3) lies inside r²SCAN's own conduction band, and would leave the gap if it moved with that edge to HSE06's. The charge −1 is stable by only 0.11 eV, which is within this method's error, so it may not be stable at all. Each charge's spin was chosen at a k-point that splits degenerate levels, and in PBEsol unless another came close there, so a higher one may be the true one. An electron that might trap itself beside it wasn't sought. This Y has its usual valence at a charge of 0, so at −2 and −3 the last electrons may be trapped on the host's atoms beside it. Only the nearest neighbours are listed, so longer bonds may be left out. The host's Co may turn high-spin beside a defect, which wasn't sought, so lower states may have been missed. Where Y has a partly filled d shell, its levels are less sure, since r²SCAN misplaces such a shell. HSE06 may make the gap of a non-magnetic compound of Co far too wide, as it does pyrite's by over 1 eV, so levels may lie nearer one edge or both than is given. The edges' error also passes into the formation energies of charged states, and of those with a shallow or localised carrier."], "on_the_method": {"known_error": "This sort of defect wasn't checked systematically, but donors' levels deeper than 0.1 eV were 0.4 eV from measured ones on average, and anion vacancies' 0.6 eV; formation energies were 0.5 eV off for Schottky and Frenkel pairs, nearly all in halides, and a like calculation of neutral oxygen vacancies was 0.8 eV off."}}, "run_times": {"this_property": ["Our DFT code, r²SCAN single point (10 atoms, 100 k-points): 6 s on 4 vCPUs (Intel Xeon).", "Our DFT code, HSE06 single point with band energies (10 atoms, 100 k-points, bands at 9 k-points): 79 s on 16 vCPUs (Intel Xeon).", "Our DFT code, r²SCAN single point with band energies (10 atoms, 180 k-points, bands at 4 k-points): 9 s on 4 vCPUs (Intel Xeon).", "Our DFT code, r²SCAN DFPT Γ-point phonons, permittivity and Born charges with their ground state (10 atoms, 180 k-points, further k-points of its own for the field's response): 33 s on 16 vCPUs (Intel Xeon).", "pydefect, finite-size charge corrections, 31 runs: 2 to 4 s each on 4 vCPUs (AMD EPYC), summing to 79 s.", "Its runs, timed or not, include those on the perfect crystal, and any on an element, but not those behind its hull of competing phases."]}}